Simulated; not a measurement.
{"reaction": "Nb(OEt)5 + NH3 → Nb(NH2)(OEt)4 + EtOH", "what": "Exchange of OEt in pentaethoxoniobium with NH3, in the gas", "ligands": {"OEt": "ethoxo", "NH2": "amido"}, "about": "Each species is calculated as one uncharged molecule in vacuum, in its lowest form found, whatever its form in a real solid, liquid or vapour. Molecules are chosen to fill series, and some have never been made.", "series": ["Exchange of X in NbX5 with NH3, in the gas", "Exchange of OEt in Nb(OEt)5 with a co-reactant, in the gas"], "method": {"program": "The DFT code, in Gaussian basis sets, with all electrons and scalar relativity (X2C).", "structures": "Shapes, conformers and spins were searched with the learned potential OrbMol-v2. The lowest few of each spin were then relaxed in PBE0-D3(BJ), which also gave the harmonic vibrations. That used x2c-TZVPPall on C and H, and the energies' basis on other atoms.", "energies": "Single points on those structures, each with a search for lower electronic states, in x2c-TZVPPall (quadruple zeta from K on) with added diffuse functions, and with no counterpoise correction. Open shells are unrestricted, and so is a singlet where that lowers it. Each species has the spin that is lowest in ωB97M-V, which is the main method. ωB97M(2) is a double hybrid.", "CCSD(T)": "On restricted Hartree–Fock orbitals, in x2c-TZVPPall, plus MP2's change on going to x2c-QZVPPall with added diffuse functions. Hf to Hg instead have cc-pwCVTZ-PP and cc-pwCVQZ-PP, with core potentials. The valence is correlated, with any shells just under it, and the rest is frozen. It isn't extrapolated to a complete basis.", "thermal_terms": "An ideal gas at 1 bar, of rigid rotors with PBE0-D3(BJ)'s unscaled harmonic vibrations. The entropy of modes under about 100 cm⁻¹ is damped by Grimme's formula. Only one conformer counts, so entropies and free energies of floppy molecules are rough. All the methods share these terms, and the spin–orbit shift.", "charges_and_bond_orders": "Intrinsic charges and spin populations come from the DFT code's own form of intrinsic atomic orbitals, and bond orders are Wiberg–Mayer indices in similar orbitals.", "spin_orbit_coupling": "Its shift is that of self-consistent two-component PBE0, in a triple-zeta basis with spin–orbit core potentials on heavy atoms. A light degenerate radical has its first-order lowering instead, and a free F, Cl or Br atom has its hydride's shift plus that lowering (an atom's from the DFT code's built-in PBE atom)."}, "check_against_measurements": "This reaction counts as unchecked, as the check had too few cases like it. On 30 measured exchange enthalpies (nearly all the mean, per ligand, of replacing all of a centre's halides, methyls or hydrides with HF or water), ωB97M-V is off by a mean of 5 kJ/mol (11%), and passes the marks that were set beforehand.", "check_of_the_search": "Of 139 random reactions that were searched again, with 2.5 times the effort and other random starts, 0 of 263 species and 2 of 32 saddles came out over 4 kJ/mol lower. The largest fall in a barrier was 41 kJ/mol (13%). The reaction enthalpies moved by a mean of 0.1 kJ/mol (0.04%). That leaves out 1 whose repeat hadn't ended.", "products_less_reactants": {"enthalpy_at_298_K_kJ_per_mol": {"ωB97M-V": 50.2, "PBE0-D3(BJ)": 47.0, "r²SCAN-D4": 53.2, "ωB97M(2)": 53.3, "CCSD(T)": 51.5}, "agreement": "The 5 values agree on its sign. They span 6 kJ/mol, or 13% of ωB97M-V's.", "its_parts_kJ_per_mol": {"ωB97M-V electronic energy": 50.6, "spin–orbit shift": 0.0, "PBE0-D3(BJ) zero-point energy": 3.3, "heating to 298 K": -3.7}, "PBE0-D3(BJ)_entropy_at_298_K_J_per_mol_K": 25, "ωB97M-V_Gibbs_energy_at_1_bar_kJ_per_mol": {"298 K": 43, "500 K": 35, "700 K": 27}, "D3(BJ)_dispersion's_part_of_PBE0's_value_kJ_per_mol": 5.3}, "barrier": {"path": "One step, in the reactant's spin, in which one molecule of the co-reactant binds to the centre, and passes a hydrogen to the leaving ligand's donor atom. No other mechanism was searched, and one may be faster. Any complex of the two reactants isn't calculated here. Where a Lewis acid meets a base such as NH3 or H2O, the barrier from their complex can be higher by 100 kJ/mol or more.", "search": "It's the lowest found in 48 tries with the learned potential OrbMol-v2, refined in PBE0-D3(BJ). Only the potential's own saddle, which lies close by, was followed downhill to both sides.", "check_against_measurements": "This kind of step is unchecked, as the check had no such case. A check on 9 measured activation energies (of β-hydride elimination from alkyls of B, Al and Ga, and of the decay of SiH4, Si2H6 and GeH4) missed its marks, as only 5 gave a saddle in PBE0. With ωB97M-V added for such saddles, 9 of the same cases give one, and ωB97M-V is off by a mean of 10 kJ/mol (6.3%), and most on Si2H6, whose saddle lies under its products. Its changes between like molecules are 83% off, and too few are clear for a verdict.", "notes": ["In enthalpy the saddle lies below the separate products, so parting those takes more than this barrier."], "from_the_separate_reactants_to_the_saddle_without_tunnelling": {"enthalpy_at_298_K_kJ_per_mol": {"ωB97M-V": 17.5, "PBE0-D3(BJ)": 12.3, "r²SCAN-D4": 10.6, "ωB97M(2)": 19.5}, "agreement": "The 4 values agree on its sign. They span 9 kJ/mol, or 51% of ωB97M-V's.", "its_parts_kJ_per_mol": {"ωB97M-V electronic energy": 24.0, "spin–orbit shift": 0.0, "PBE0-D3(BJ) zero-point energy": -1.1, "heating to 298 K": -5.4}, "PBE0-D3(BJ)_entropy_at_298_K_J_per_mol_K": -165, "ωB97M-V_Gibbs_energy_at_1_bar_kJ_per_mol": {"298 K": 67, "500 K": 100, "700 K": 133}, "D3(BJ)_dispersion's_part_of_PBE0's_value_kJ_per_mol": -16.1}, "saddle_in_PBE0-D3(BJ)": {"imaginary_wavenumber_cm⁻¹": 884, "breaking": [{"bond": "N–H", "length_Å": 1.339, "order": 0.41}, {"bond": "Nb–O", "length_Å": 2.279, "order": 0.29}], "forming": [{"bond": "O–H", "length_Å": 1.158, "order": 0.44}, {"bond": "Nb–N", "length_Å": 2.2, "order": 0.52}], "moving_hydrogen's_intrinsic_charge_e": 0.34, "centre's_intrinsic_charge_e": 1.77, "atoms_Å": "Nb 0.000 0.000 0.000; C -3.952 -1.486 0.671; C -2.671 -1.730 -0.098; O -1.777 -0.685 0.091; H -4.655 -2.307 0.515; H -3.744 -1.406 1.740; H -4.422 -0.558 0.345; H -2.217 -2.675 0.230; H -2.895 -1.836 -1.169; C 0.478 -2.465 3.709; C -0.288 -2.241 2.424; O 0.545 -1.683 1.438; H 0.867 -1.520 4.093; H 1.323 -3.135 3.541; H -0.167 -2.905 4.473; H -1.142 -1.579 2.606; H -0.696 -3.197 2.069; C -0.497 1.423 3.893; C 0.500 1.373 2.757; O -0.129 1.070 1.548; H -1.270 2.166 3.691; H -0.980 0.454 4.024; H 0.003 1.688 4.827; H 1.275 0.627 2.961; H 1.003 2.342 2.652; C 3.765 -0.258 1.226; C 3.121 -0.470 -0.127; O 1.873 0.140 -0.194; H 3.869 0.807 1.436; H 3.152 -0.713 2.004; H 4.757 -0.715 1.251; H 3.752 -0.056 -0.922; H 3.020 -1.547 -0.318; C -2.082 2.909 -1.246; C -1.622 1.670 -1.980; O -0.446 1.157 -1.416; H -2.988 3.309 -1.706; H -2.296 2.674 -0.202; H -1.310 3.680 -1.272; H -1.422 1.898 -3.033; H -2.403 0.901 -1.945; N 0.367 -1.962 -0.925; H 0.516 -2.172 0.389; H -0.407 -2.432 -1.372; H 1.188 -2.066 -1.504"}}, "rates": {"method": "Transition-state theory for this one path, with no tunnelling or recrossing, for a free precursor molecule in 100 Pa of the co-reactant. It's capped where the step or its reverse would outrun the collisions of hard spheres 5 Å across. Where the two bind by over about 90 kJ/mol, most of the precursor can be held as their complex, and reacts more slowly than this. It's the forward rate alone, in the high-pressure limit, so a small molecule at a reactor's pressure can be far slower, and a surface far faster. The rates aren't checked against measurements, and an error of 10 kJ/mol changes one 8-fold at 300 °C. The methods share their entropies, whose error can be tenfold too, and isn't in the spread.", "200 °C": {"log10_of_the_rate_per_s": {"ωB97M-V": -0.6, "PBE0-D3(BJ)": 0.0, "r²SCAN-D4": 0.2, "ωB97M(2)": -0.8}, "spread_across_methods_in_powers_of_ten": 1.0, "in_ωB97M-V": {"set_by": "the saddle", "ΔH_kJ_per_mol": 18, "log10_of_the_prefactor_of_exp(−ΔH/RT)_per_s": 1.4}}, "300 °C": {"log10_of_the_rate_per_s": {"ωB97M-V": -0.2, "PBE0-D3(BJ)": 0.3, "r²SCAN-D4": 0.5, "ωB97M(2)": -0.3}, "spread_across_methods_in_powers_of_ten": 0.8, "in_ωB97M-V": {"set_by": "the saddle", "ΔH_kJ_per_mol": 19, "log10_of_the_prefactor_of_exp(−ΔH/RT)_per_s": 1.5}}, "400 °C": {"log10_of_the_rate_per_s": {"ωB97M-V": 0.2, "PBE0-D3(BJ)": 0.6, "r²SCAN-D4": 0.7, "ωB97M(2)": 0.0}, "spread_across_methods_in_powers_of_ten": 0.7, "in_ωB97M-V": {"set_by": "the saddle", "ΔH_kJ_per_mol": 20, "log10_of_the_prefactor_of_exp(−ΔH/RT)_per_s": 1.7}}}, "species": [{"species": "Nb(OEt)5", "name": "pentaethoxoniobium", "formula": "C10H25NbO5", "spin": "singlet", "starts_relaxed": {"by the learned potential": 56, "by DFT, until clearly higher": 2}, "in_PBE0-D3(BJ)": {"bonds_to_the_centre": [{"ligand": "OEt", "count": 3, "distances_Å": {"Nb–O": 1.913}, "bond_order": 0.89, "relaxed_force_constant_N_per_m": 302, "ligand's_intrinsic_charge_e": -0.38}, {"ligand": "OEt", "count": 2, "distances_Å": {"Nb–O": 1.888}, "bond_order": 0.94, "relaxed_force_constant_N_per_m": 356, "ligand's_intrinsic_charge_e": -0.35}], "angles_degrees": {"O–Nb–O": [85, 86, 89, 90, 93, 97, 119, 122, 171]}, "centre's_charge_e": {"intrinsic": 1.8, "Bader": 2.86}, "dipole_moment_D": 1.21, "highest_filled_level_eV": -7.56, "orbital_gap_eV": 6.63, "zero_point_energy_kJ_per_mol": 923.7, "entropy_at_298_K_J_per_mol_K": 681, "strongest_harmonic_infrared_bands_[cm⁻¹,km/mol]": [[596, 420], [1103, 307], [1138, 629], [1165, 757], [3126, 208]], "atoms_Å": "Nb 0.000 0.000 0.000; C -3.704 -0.780 -0.136; C -2.577 -1.250 -1.029; O -1.363 -1.303 -0.326; H -4.650 -0.770 -0.682; H -3.811 -1.440 0.727; H -3.509 0.230 0.230; H -2.788 -2.256 -1.406; H -2.476 -0.586 -1.895; C 1.273 -3.388 2.100; C 0.250 -2.276 2.166; O 0.613 -1.214 1.343; H 2.256 -3.027 2.408; H 1.351 -3.773 1.081; H 0.986 -4.212 2.757; H 0.151 -1.919 3.199; H -0.734 -2.645 1.847; C -1.316 0.999 3.433; C -0.020 1.344 2.736; O -0.182 1.348 1.343; H -2.100 1.707 3.158; H -1.647 -0.003 3.152; H -1.190 1.027 4.518; H 0.763 0.630 3.016; H 0.318 2.342 3.036; C 3.726 0.108 0.165; C 2.865 -0.723 -0.758; O 1.612 -0.120 -0.974; H 3.869 1.110 -0.241; H 3.258 0.192 1.147; H 4.706 -0.358 0.292; H 3.346 -0.840 -1.734; H 2.715 -1.723 -0.335; C -1.218 3.308 -2.276; C -1.732 2.304 -1.270; O -0.868 1.216 -1.168; H -1.902 4.156 -2.349; H -0.237 3.679 -1.976; H -1.125 2.852 -3.263; H -2.729 1.952 -1.565; H -1.825 2.767 -0.279"}}, {"species": "NH3", "name": "ammonia", "formula": "H3N", "smiles": "N", "spin": "singlet"}, {"species": "Nb(NH2)(OEt)4", "name": "amidotetraethoxoniobium", "formula": "C8H22NNbO4", "spin": "singlet", "starts_relaxed": {"by the learned potential": 64, "by DFT, until clearly higher": 2}, "in_PBE0-D3(BJ)": {"bonds_to_the_centre": [{"ligand": "NH2", "count": 1, "distances_Å": {"Nb–N": 1.996}, "bond_order": 0.96, "relaxed_force_constant_N_per_m": 314, "ligand's_intrinsic_charge_e": -0.35}, {"ligand": "OEt", "count": 4, "distances_Å": {"Nb–O": 1.9}, "bond_order": 0.93, "relaxed_force_constant_N_per_m": 330, "ligand's_intrinsic_charge_e": -0.34}], "angles_degrees": {"N–Nb–O": [83, 122], "O–Nb–O": [92, 95, 96, 116, 166]}, "centre's_charge_e": {"intrinsic": 1.75, "Bader": 2.81}, "dipole_moment_D": 1.94, "highest_filled_level_eV": -7.09, "orbital_gap_eV": 6.35, "zero_point_energy_kJ_per_mol": 807.2, "entropy_at_298_K_J_per_mol_K": 628, "strongest_harmonic_infrared_bands_[cm⁻¹,km/mol]": [[551, 210], [591, 234], [1144, 472], [1170, 268], [1184, 586]], "atoms_Å": "Nb 0.000 0.000 0.000; N -1.828 0.728 -0.336; H -2.376 0.556 -1.164; H -2.348 1.287 0.323; C -0.926 -0.127 -3.903; C -1.094 -1.114 -2.767; O -0.265 -0.822 -1.693; H -1.163 0.886 -3.572; H -1.589 -0.383 -4.732; H 0.102 -0.134 -4.269; H -0.866 -2.130 -3.111; H -2.141 -1.129 -2.432; C -1.362 -2.443 2.514; C 0.069 -2.012 2.289; O 0.282 -1.609 0.961; H -1.503 -2.776 3.545; H -1.626 -3.265 1.846; H -2.045 -1.613 2.324; H 0.326 -1.184 2.961; H 0.755 -2.839 2.499; C 1.550 2.601 -2.287; C 2.101 1.267 -1.836; O 1.567 0.885 -0.598; H 0.465 2.547 -2.404; H 1.777 3.378 -1.555; H 1.985 2.891 -3.246; H 1.879 0.491 -2.579; H 3.189 1.322 -1.728; C -0.172 3.401 1.769; C -0.706 2.081 2.283; O -0.145 1.006 1.608; H -0.608 4.234 2.324; H -0.413 3.523 0.711; H 0.913 3.438 1.877; H -1.802 2.053 2.185; H -0.491 1.973 3.353"}}, {"species": "EtOH", "name": "ethanol", "formula": "C2H6O", "smiles": "CCO", "spin": "singlet"}], "run_times": ["search over shapes, conformers and spins, with the learned potential OrbMol-v2, 4 runs (4 to 41 atoms): 11 to 831 s each on 4 vCPUs (AMD EPYC).", "PBE0-D3(BJ) relaxations and vibrations, in the DFT code, 2 runs (36 to 41 atoms): 675 to 855 s each on 16 vCPUs (AMD EPYC).", "single points in four functionals, with PBE0's charges and bond orders, in the DFT code, 3 runs (36 to 45 atoms): 270 to 408 s each on 16 vCPUs (AMD EPYC).", "PBE0-D3(BJ) relaxations and vibrations, in the DFT code, 2 runs (4 to 9 atoms): 7 to 13 s each on 4 vCPUs (AMD EPYC).", "single points in four functionals, with PBE0's charges and bond orders, in the DFT code, 2 runs (4 to 9 atoms): 15 to 28 s each on 4 vCPUs (AMD EPYC).", "PBE0 single points without and with spin–orbit coupling, in the DFT code, 3 runs (36 to 45 atoms): 29 to 56 s each on 16 vCPUs (AMD EPYC).", "CCSD(T) in a triple-zeta basis, and MP2 in a quadruple-zeta one, in the DFT code, 2 runs (36 to 41 atoms): 88 to 178 s each on one H200.", "PBE0 single points without and with spin–orbit coupling, in the DFT code, 2 runs (4 to 9 atoms): 3 to 4 s each on 4 vCPUs (AMD EPYC).", "CCSD(T) in a triple-zeta basis, and MP2 in a quadruple-zeta one, in the DFT code (4 atoms): 3 s on 4 vCPUs (AMD EPYC).", "CCSD(T) in a triple-zeta basis, and MP2 in a quadruple-zeta one, in the DFT code (9 atoms): 7 s on 8 vCPUs (AMD EPYC).", "search for the saddle point, with the learned potential OrbMol-v2 (45 atoms): 3,357 s on 4 vCPUs (AMD EPYC).", "PBE0-D3(BJ) saddle search and vibrations, in the DFT code (45 atoms): 642 s on 16 vCPUs (AMD EPYC)."]}